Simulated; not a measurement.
{"formula": "Ag3NbTe2Se2", "space_group": "Cmm2", "property": "infrared spectrum", "method": {"name": "r²SCAN+rVV10, from the harmonic vibrations at Γ and the Born charges, with the response to a field in r²SCAN", "program": "dft", "known_error": "In our tests of r²SCAN on 200 measured infrared and Raman lines of 41 crystals, half of the frequencies were within 1.6% and nine in ten within 7%, soft ones worst, but no intensity was compared with a measurement."}, "notes": ["By symmetry, the optical modes are 3A2, seen in Raman spectra alone; and 6A1 + 6B1 + 6B2, seen in both Raman and infrared spectra.", "Only a few kinds of bond are examined in naming a mode's motion, so it may also stretch others.", "The lines are at their harmonic, transverse frequencies. Stability away from Γ wasn't calculated. Intensities are areas, averaged over directions and for a mole of the formula as it's written. A relative one has the largest as 100, and is null where symmetry forbids the line. Brackets give the direction of the field that is absorbed. Only the main shares of the kinetic energy are given.", "The values leave out spin–orbit coupling.", "The remaining notes are on the crystal's structure and ground state.", "r²SCAN+rVV10 puts Cu's and Ag's filled d levels too high, so such a compound's gap is typically 0.6 to 1.1 eV too narrow, and can close."], "values": {"infrared_active_lines": 18, "strongest_line_cm-1": 284, "its_intensity_km_per_mol": 74.5, "total_intensity_km_per_mol": 212, "highest_polar_longitudinal_frequency_cm-1": 288, "lines": [{"frequency_cm-1": 35, "symmetry": "B1 (∥ a)", "relative_intensity": 0, "raman_active": true, "kinetic_energy": "Ag 58%, Te 35%"}, {"frequency_cm-1": 36, "symmetry": "A2", "relative_intensity": null, "raman_active": true, "kinetic_energy": "Ag 64%, Te 23%"}, {"frequency_cm-1": 37, "symmetry": "B2 (∥ b)", "relative_intensity": 0, "raman_active": true, "kinetic_energy": "Ag 71%, Se 19%"}, {"frequency_cm-1": 89, "symmetry": "B1 (∥ a)", "relative_intensity": 9, "raman_active": true, "kinetic_energy": "Ag 57%, Te 35%"}, {"frequency_cm-1": 95, "symmetry": "A1 (∥ c)", "relative_intensity": 11, "raman_active": true, "kinetic_energy": "Ag 57%, Te 31%"}, {"frequency_cm-1": 100, "symmetry": "B2 (∥ b)", "relative_intensity": 13, "raman_active": true, "kinetic_energy": "Ag 65%, Se 26%"}, {"frequency_cm-1": 109, "symmetry": "B2 (∥ b)", "relative_intensity": 7, "raman_active": true, "kinetic_energy": "Ag 52%, Nb 25%, Se 23%"}, {"frequency_cm-1": 114, "symmetry": "A1 (∥ c)", "relative_intensity": 4, "raman_active": true, "kinetic_energy": "Ag 59%, Nb 20%"}, {"frequency_cm-1": 118, "symmetry": "B1 (∥ a)", "relative_intensity": 3, "raman_active": true, "kinetic_energy": "Ag 62%, Te 20%, Nb 18%"}, {"frequency_cm-1": 141, "symmetry": "A2", "relative_intensity": null, "raman_active": true, "kinetic_energy": "Te 77%, Ag 19%"}, {"frequency_cm-1": 143, "symmetry": "A1 (∥ c)", "relative_intensity": 0, "raman_active": true, "kinetic_energy": "Te 70%, Ag 18%"}, {"frequency_cm-1": 151, "symmetry": "B2 (∥ b)", "relative_intensity": 0, "raman_active": true, "kinetic_energy": "Te 52%, Ag 43%"}, {"frequency_cm-1": 152, "symmetry": "B1 (∥ a)", "relative_intensity": 0, "raman_active": true, "kinetic_energy": "Te 51%, Ag 48%"}, {"frequency_cm-1": 167, "symmetry": "A2", "relative_intensity": null, "raman_active": true, "kinetic_energy": "Se 83%, Ag 17%", "motion": "stretches Ag–Se"}, {"frequency_cm-1": 168, "symmetry": "B2 (∥ b)", "relative_intensity": 0, "raman_active": true, "kinetic_energy": "Se 70%, Ag 28%", "motion": "stretches Ag–Se"}, {"frequency_cm-1": 174, "symmetry": "B1 (∥ a)", "relative_intensity": 0, "raman_active": true, "kinetic_energy": "Se 62%, Ag 33%", "motion": "stretches Ag–Se"}, {"frequency_cm-1": 175, "symmetry": "A1 (∥ c)", "relative_intensity": 0, "raman_active": true, "kinetic_energy": "Se 62%, Ag 23%", "motion": "stretches Ag–Se"}, {"frequency_cm-1": 186, "symmetry": "A1 (∥ c)", "relative_intensity": 1, "raman_active": true, "kinetic_energy": "Se 50%, Te 37%"}, {"frequency_cm-1": 235, "symmetry": "B1 (∥ a)", "relative_intensity": 57, "raman_active": true, "kinetic_energy": "Nb 69%, Te 23%"}, {"frequency_cm-1": 270, "symmetry": "A1 (∥ c)", "relative_intensity": 78, "raman_active": true, "kinetic_energy": "Nb 54%, Se 41%", "motion": "stretches Nb–Se"}, {"frequency_cm-1": 284, "symmetry": "B2 (∥ b)", "relative_intensity": 100, "raman_active": true, "kinetic_energy": "Nb 58%, Se 39%", "motion": "stretches Nb–Se"}]}, "structure": {"cell": {"a": 8.57, "b": 9.068, "c": 6.213}, "sites": [["Ag", "2a", 0, 0, 0], ["Ag", "4c", 0.25, 0.25, 0.4936], ["Nb", "2a", 0, 0, 0.499], ["Te", "4d", 0.2607, 0, 0.2481], ["Se", "4e", 0, 0.2218, 0.7291]], "relaxed_in": "r²SCAN+rVV10", "starting_structure": "a calculated one, made by putting other elements into a structure from the Materials Project or the Crystallography Open Database and relaxing it with the learned potential PET-OMat"}, "ground_state": {"method": "r²SCAN+rVV10", "program": "dft", "energy_above_hull_meV_per_atom": 75, "magnetic_order": "none"}, "notes_on_the_results": {"notes": ["The Born charges, as means over directions and each element's atoms, are 0.39 for Ag, 1.44 for Nb, −0.51 for Te and −0.79 for Se. A line's dipole needn't follow from the mean Born charges, since their principal values run from −1.60 to 0.07 for Te and from −1.94 to −0.18 for Se."]}, "run_times": {"this_property": ["r²SCAN+rVV10 finite-difference Γ-point phonons with their ground state (8 atoms, 72 k-points): 57 s on 16 vCPUs (AMD EPYC).", "r²SCAN DFPT permittivity and Born charges with their ground state (8 atoms, 72 k-points, further k-points of its own for the field's response): 80 s on 4 vCPUs (Intel Xeon Platinum 8488C).", "Together these used 21 vCPU-minutes."]}}